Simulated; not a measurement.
{"formula": "Ti3V2P3", "space_group": "P6_3/mcm", "property": "Bader charges", "method": {"name": "r²SCAN, with Bader's analysis of the density", "program": "our DFT code", "known_error": "In our tests on over 100 crystals, our DFT code's and VASP's mean charges of an element differed by 0.01 e in the median, and by about 0.3 e at most, in perchlorates, where our DFT code's match a calculation with all the electrons."}, "notes": ["A Bader charge is not an oxidation state: in a salt it's usually smaller, and in an alloy it also counts how the atoms share the space.", "Our own script averages the atoms' charges, and gives any maximum of the density on a bond between two like atoms of a non-metal or metalloid to those atoms.", "Electrons between the atoms, as in an electride, count as an atom's unless the density has a maximum there."], "structure": {"cell": {"a": 7.131, "c": 4.912}, "sites": [["Ti", "6g", 0.258, 0, 0.25], ["V", "4d", "1/3", "2/3", 0], ["P", "6g", 0.6124, 0, 0.25]], "relaxed_in": "r²SCAN", "starting_structure": "a calculated one from the Alexandria database"}, "values": {"mean_charges_e": {"Ti": 1.23, "V": 0.86, "P": -1.8}, "mean_basin_volumes_Å3": {"Ti": 10.9, "V": 9.9, "P": 18.6}}, "ground_state": {"method": "r²SCAN", "program": "our DFT code", "energy_above_hull_meV_per_atom": 100, "magnetic_order": "none"}, "run_times": {"this_property": ["Our DFT code, r²SCAN single point with Bader charges (16 atoms, 490 k-points): 45 s on 4 vCPUs (Intel Xeon)."]}}